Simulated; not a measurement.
{"formula": "CaZrS3", "space_group": "Pnma", "property": "point defect", "of": {"defect": "S vacancy", "site": ["S", "4c", 0.4648, 0.25, 0.6253]}, "method": {"name": "r²SCAN supercell at one k-point, searched from several starting structures in PBEsol, corrected for its size, and set against HSE06's band edges", "program": "VASP 6.6.1, with our DFT code for the band edges and the permittivity, and pydefect 0.10.1 for the correction", "known_error": "Seven anion vacancies' levels were 0.6 eV from measured ones on average; formation energies were 0.5 eV off for Schottky and Frenkel pairs, nearly all in halides, and a like calculation of neutral oxygen vacancies was 0.8 eV off."}, "notes": ["The remaining notes are on the crystal's structure and ground state.", "The gap in r²SCAN is typically 20 to 30% too narrow, by our tests."], "caution": "Some of these results are doubtful; see the notes after them.", "structure": {"cell": {"a": 7.056, "b": 9.623, "c": 6.556}, "sites": [["Ca", "4c", 0.0921, 0.25, 0.4671], ["Zr", "4a", 0, 0, 0], ["S", "4c", 0.4648, 0.25, 0.6253], ["S", "8d", 0.1904, 0.5635, 0.683]], "relaxed_in": "r²SCAN", "starting_structure": "a calculated one from the Materials Project"}, "values": {"host_band_gap_eV": 2.03, "stable_charges": [2, 1, 0], "further_charges_may_be_stable": true, "transition_levels": [{"charges": "+2/+1", "above_valence_band_eV": 2.01, "below_conduction_band_eV": 0.01, "kind": "shallow donor"}, {"charges": "+1/0", "above_valence_band_eV": 2.02, "below_conduction_band_eV": 0.0, "kind": "shallow donor"}], "formation_energy_with_fermi_level_at_valence_band_top_eV": {"+2": -1.49, "+1": 0.52, "0": 2.54}, "formation_energy_with_fermi_level_in_mid_gap_eV": 0.53, "growth_for_these_energies": {"favours_the_defect": "most", "chemical_potentials_from_elements_at_0_K_eV": {"S": -1.36}, "in_equilibrium_with": ["the phases into which the crystal would decompose, in its place", "solid ZrS₂ from the Materials Project", "solid Ca₆ZrS₈ from our own calculations", "solid CaZr₄S₈ (structure by analogy)"]}, "opposite_growth": {"chemical_potentials_from_elements_at_0_K_eV": {"S": -0.29}, "in_equilibrium_with": ["the phases into which the crystal would decompose, in its place", "solid ZrS₂ from the Materials Project", "solid ZrS₃ from the Materials Project"], "adds_to_formation_energy_eV": 1.07}}, "ground_state": {"method": "r²SCAN", "program": "our DFT code", "energy_above_hull_meV_per_atom": 29, "magnetic_order": "none"}, "notes_on_the_results": {"notes": ["Charges from +2 to 0 were calculated, in a supercell of 60 atoms whose images lie 9.6 Å apart. There, at one mean-value k-point, away from Γ, VASP relaxed six defect structures with PBEsol, and then, with r²SCAN, the best at each charge that the defect held. A relaxation stops, often at its first step in the second functional, once it is predicted to gain under 4 meV more in the first or 8 meV in the second, and that gain is counted. One that runs out of steps may have up to 50 meV left. The size correction (after Kumagai and Oba) uses a static permittivity of 45 to 46 by axis. Of two sites it is on the one that is lowest at a charge of +2, by 0.27 eV in PBEsol. Its other charges were started only there, and on another site its levels may differ.", "Aligned by the mean electrostatic potential, HSE06's valence-band top lies 0.33 eV below r²SCAN's, and its conduction-band bottom 0.15 eV above r²SCAN's, whose gap is 1.55 eV with the supercell's settings. Unless it is said below, a deep level stays put while those edges move, so its depth changes by that edge's shift.", "The level (+2/+1) is shallow: no deeper state of its electron was found by a search that began in PBEsol, and a hydrogen-like model with a calculated band mass of 0.53 free-electron masses binds it by roughly 0.014 eV. The level (+1/0) is shallow: no deeper state of its electron was found by a search that began in PBEsol, and a hydrogen-like model with a calculated band mass of 0.53 free-electron masses binds it by under 0.01 eV.", "At a charge of +2, its 2 nearest Zr (at first 2.55 Å away) move about 0.35 Å outwards, and its 2 nearest Ca (at first 2.82 Å away) move about 0.15 Å outwards.", "These energies put the crystal 29 meV per atom above its competing phases of other formulas, which is within the functional's error, so it is taken as level with them, which narrows the chemical potentials' range or fixes them.", "No run was made at a negative charge, since the search stops where PBEsol shows no level of the defect's own for more electrons, so such a state isn't ruled out.", "With the Fermi level less than 0.75 eV above the valence-band top its energy is below zero, so it would form until it had pushed the Fermi level back."]}, "run_times": {"this_property": ["Our DFT code, r²SCAN single point (20 atoms, 24 k-points): 12 s on 4 vCPUs (AMD EPYC).", "Our DFT code, HSE06 single point with band energies (20 atoms, 24 k-points, bands at 5 k-points): 3.0 min on 16 vCPUs (AMD EPYC).", "Our DFT code, r²SCAN single point with band energies (20 atoms, 54 k-points, bands at 4 k-points): 20 s on 4 vCPUs (AMD EPYC).", "Our DFT code, r²SCAN DFPT Γ-point phonons, permittivity and Born charges with their ground state (20 atoms, 36 k-points, 210-point k-mesh for the density and further k-points of its own for the field's response): 2.6 min on 16 vCPUs (AMD EPYC).", "pydefect, finite-size charge corrections, 6 runs: 2 to 3 s each on 4 vCPUs (AMD EPYC), summing to 13 s.", "Its runs, timed or not, include those on the perfect crystal, and any on an element, but not those behind its hull of competing phases."]}}